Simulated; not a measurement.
{"formula": "Ba2ZnN2", "space_group": "I4/mmm", "property": "Seebeck coefficient against doping and temperature", "of": {"carriers": "holes"}, "method": {"name": "Boltzmann equation at a constant relaxation time, on HSE06's bands with spin–orbit coupling, as our own script fitted them to its levels and r²SCAN's", "program": "The DFT code and BoltzTraP2 26.3.1", "known_error": "In our tests on 16 doped crystals with gaps under 1 eV in r²SCAN, it missed 66 measured coefficients by 20 μV/K in the median, and nine in ten by under 70."}, "notes": ["Each mass is that of one parabolic band with as many holes and the same conductivity or Seebeck coefficient.", "The values without an axis are for grains of all orientations side by side.", "While one sign of carrier conducts, the coefficient depends on how the relaxation time changes with energy, and not on its length. The second set of values has scattering in proportion to the density of states, which in doped crystals missed measurements by more, nearly always falling short, and sometimes had the wrong sign.", "Doping only moves the Fermi level in the static crystal's bands, which is crude at 10²¹ per cm³. Phonon drag and polarons are left out, and whether the crystal can be so doped or so heated isn't calculated."], "caution": "Some of these results are doubtful; see the notes after them.", "structure": {"cell": {"a": 4.175, "c": 12.904}, "sites": [["Ba", "4e", 0, 0, 0.3444], ["Zn", "2a", 0, 0, 0], ["N", "4e", 0, 0, 0.1409]], "relaxed_in": "r²SCAN", "starting_structure": "a measured one from the Crystallography Open Database"}, "values": {"net_doping_per_cm3": [1e+18, 1e+19, 1e+20, 1e+21], "seebeck_coefficient_microvolt_per_K": {"300 K": [497, 306, 167, 94], "600 K": [687, 490, 308, 163], "900 K": [745, 577, 383, 206]}, "seebeck_coefficient_with_scattering_by_density_of_states_microvolt_per_K": {"300 K": [412, 218, 55, 33], "600 K": [535, 338, 156, 63], "900 K": [572, 432, 243, 111]}, "seebeck_coefficient_by_axis_microvolt_per_K": {"a": {"300 K": [497, 306, 168, 95], "600 K": [690, 493, 311, 166], "900 K": [765, 581, 387, 210]}, "c": {"300 K": [502, 310, 158, 83], "600 K": [664, 468, 283, 138], "900 K": [578, 541, 348, 170]}}, "conductivity_over_relaxation_time_1e18_per_ohm_m_s": {"300 K": [0.034, 0.34, 3.0, 25], "600 K": [0.028, 0.28, 2.7, 24], "900 K": [0.025, 0.25, 2.4, 23]}, "conductivity_over_relaxation_time_by_axis_1e18_per_ohm_m_s": {"a": {"300 K": [0.045, 0.44, 3.9, 34], "600 K": [0.037, 0.37, 3.6, 33], "900 K": [0.034, 0.33, 3.3, 31]}, "c": {"300 K": [0.012, 0.12, 1.1, 7.9], "600 K": [0.0094, 0.093, 0.89, 7.1], "900 K": [0.0081, 0.073, 0.71, 6.1]}}, "undoped_seebeck_coefficient_microvolt_per_K": {"600 K": -257, "900 K": -209}, "undoped_seebeck_coefficient_with_scattering_by_density_of_states_microvolt_per_K": {"600 K": -419, "900 K": -482}, "undoped_seebeck_coefficient_by_axis_microvolt_per_K": {"a": {"600 K": 220, "900 K": 142}, "c": {"600 K": -950, "900 K": -706}}, "undoped_conductivity_over_relaxation_time_1e18_per_ohm_m_s": {"600 K": 6.3e-05, "900 K": 0.0067}, "undoped_conductivity_over_relaxation_time_by_axis_1e18_per_ohm_m_s": {"a": {"600 K": 5.6e-05, "900 K": 0.0059}, "c": {"600 K": 7.7e-05, "900 K": 0.0083}}, "undoped_carriers_of_each_sign_per_cm3": {"600 K": 860000000000000.0, "900 K": 9.6e+16}, "fermi_level_below_the_valence_band_top_eV": {"300 K": [-0.08, -0.02, 0.07, 0.19], "600 K": [-0.24, -0.12, 0.0, 0.16], "900 K": [-0.44, -0.27, -0.08, 0.12]}, "conductivity_mass_in_electron_masses": {"300 K": [0.82, 0.84, 0.94, 1.1], "600 K": [1.0, 1.0, 1.1, 1.2], "900 K": [1.1, 1.1, 1.2, 1.2]}, "seebeck_mass_in_electron_masses": {"300 K": [1.0, 1.1, 1.5, 3.3], "600 K": [2.2, 2.3, 2.5, 3.4], "900 K": [3.0, 3.0, 3.0, 3.4]}, "highest_power_factor_over_relaxation_time_1e10_W_per_m_K2_s": {"300 K": 22, "600 K": 64, "900 K": 98}, "doping_at_that_power_factor_per_cm3": {"300 K": 1e+21, "600 K": 1e+21, "900 K": 1e+21}, "seebeck_coefficient_at_that_power_factor_microvolt_per_K": {"300 K": 94, "600 K": 163, "900 K": 206}, "with_a_coefficient_of_at_least_100_microvolt_per_K": {"highest_power_factor_over_relaxation_time_1e10_W_per_m_K2_s": {"300 K": 22}, "doping_at_that_power_factor_per_cm3": {"300 K": 8e+20}, "seebeck_coefficient_at_that_power_factor_microvolt_per_K": {"300 K": 102}}, "gap_of_these_bands_eV": 1.21}, "ground_state": {"method": "r²SCAN", "program": "dft", "energy_above_hull_meV_per_atom": 0, "magnetic_order": "none"}, "notes_on_the_results": {"notes": ["The bands are r²SCAN's, corrected by a fit to HSE06's own levels at 60 k-points. Near the edges the fit misses a point that is left out of it by about 2 meV, on average.", "The bands have a gap of 1.21 eV, against a gap of 0.67 eV in r²SCAN with spin–orbit coupling.", "Within 0.3 eV of their top, the valence bands have maxima at Γ (one valley), at the zone-boundary point k = (0.5, 0.5, 0) (2 valleys, 0.11 eV lower), at Γ (one valley, 0.14 eV lower) and at the zone-boundary point k = (0.5, 0.5, 0.5) (2 valleys, 0.29 eV lower). Here k is in the reciprocal axes of the conventional cell. Valleys with a barrier of under 15 meV between them count as one. Where two bands cross, the interpolation can make the crossing look like a valley.", "The sums count the calculated bands' states within 1.2 eV of the band edges, with BoltzTraP2's limit on the Fermi function's argument (fd._FD_XMAX) set to 60. For the second set, our script finds the mean squared velocity at each energy in bins of 0.005 meV, on up to eight randomly shifted k-meshes.", "BoltzTraP2 interpolated the bands from 260 k-points that symmetry leaves distinct, and misses further points near the edges by about 1 meV. As a check, the sums were repeated with those further points in the interpolation, with other random shifts. That changes the given tables of Seebeck coefficients and conductivities by 4% or less, with a coefficient's size taken as at least 86 μV/K and at most 500.", "The undoped crystal's own electrons and holes change the coefficient by 10 μV/K or more up to 10¹⁸ per cm³ at 900 K, and the second set's often at heavier doping and lower temperature too. Those values hang on the gap, and on giving electrons and holes the same relaxation time.", "The undoped values hang on the gap, and the coefficient above all on the assumption that electrons and holes have the same relaxation time. At 600 and 900 K they hold only for a perfect crystal, since a real one's defects can outnumber so few carriers. At 300 K so few carriers cross the gap that they aren't given.", "The highest power factor is sought among the dopings of 10¹⁷ to 10²¹ per cm³ that give the coefficient the carriers' own sign, and leave the Fermi level within 0.5 eV of the gap. At 300, 600 and 900 K it is still rising at one of those limits. At 300 K its coefficient is under 100 μV/K in size, so the carriers' own conduction of heat would leave a poor thermoelectric.", "The remaining notes are on the crystal's structure and ground state.", "At its size, the gap in r²SCAN is typically 20 to 40% too narrow, by our tests, and can be under half the real one."]}, "run_times": {"this_property": ["r²SCAN+SOC single point with band energies, 4 runs (5 atoms, 147 k-points): from 10 s (bands at 12 k-points) to 15 s (bands at 48 k-points) on 4 vCPUs (AMD EPYC), summing to 45 s.", "r²SCAN+SOC single point with band energies, 2 runs (5 atoms, 147 k-points): 8 s (bands at 153 k-points) and 9 s (bands at 90 k-points) on 16 vCPUs (AMD EPYC).", "Gaussian-process model of a hybrid's correction to the bands, 3 runs: 1 to 2 s each on 4 vCPUs (AMD EPYC), summing to 5 s.", "HSE06+SOC single point with band energies, 2 runs (5 atoms, 75 k-points, light settings): 41 s (bands at 20 k-points) and 51 s (bands at 28 k-points) on 16 vCPUs (AMD EPYC).", "BoltzTraP2, band interpolation and Boltzmann transport, 2 runs (5 atoms, 6 bands): 12 s (260 irreducible k-points) and 18 s (296 irreducible k-points) on 4 vCPUs (AMD EPYC).", "BoltzTraP2, band interpolation and search for valleys (5 atoms, 6 bands, 260 irreducible k-points): 3 s on 4 vCPUs (AMD EPYC).", "Together these used 35 vCPU-minutes."]}}